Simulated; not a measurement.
{"formula": "ScPtIn", "space_group": "P-62m", "property": "phonon spectrum", "method": {"name": "harmonic phonons by finite displacements in r²SCAN", "program": "The DFT code for the forces and phonopy 4.13 for the interpolation, with our own scripts for the force constants and sums", "known_error": "In our tests on crystals that r²SCAN makes metals without moments, the entropy at 298 K was typically 2% from the measured one and at worst 13% too low (13 crystals), the highest optical frequency at Γ, without any longitudinal shift, typically 4% and at worst 14% (14), and the zone's boundary wasn't tested."}, "notes": ["The force constants are from frozen waves at 6 distinct wavevectors, on a superlattice that is at least 14 Å across. The softest waves were calculated again with more k-points.", "The electrons are smeared by 0.15 eV, which weakens any anomaly that comes from the Fermi surface.", "The sums over the modes are given whether or not the crystal survives to each temperature, and leave out anharmonicity, thermal expansion and the electrons' part.", "The k-points can move a metal's low modes far: in our tests a denser mesh raised one by half in one metal, and made a large imaginary one real in another.", "An instability that the Fermi surface causes between the calculated wavevectors could be missed, as could a weak one to a uniform strain.", "The Debye temperature is that of a Debye spectrum with the same mean frequency, and can lie far from the usual one, which rests on the sound waves.", "The values leave out spin–orbit coupling."], "caution": "Some of these results are doubtful; see the notes after them.", "values": {"has_imaginary_modes": null, "highest_frequency_cm-1": 226, "optical_frequencies_at_gamma_cm-1": [73, 73, 77, 80, 98, 107, 107, 117, 117, 128, 137, 137, 144, 144, 149, 163, 163, 173, 173, 183, 209, 209, 214, 224], "frequencies_at_zone_boundary_cm-1": {"L": [9, 36, 41, 61, 72, 72, 81, 87, 99, 105, 127, 129, 136, 141, 146, 148, 152, 155, 159, 160, 184, 185, 198, 200, 217, 220, 226], "A": [39, 40, 53, 53, 72, 72, 73, 93, 93, 134, 134, 134, 141, 141, 141, 146, 150, 150, 157, 157, 181, 185, 209, 209, 219, 219, 222], "M": [44, 47, 53, 62, 66, 78, 86, 90, 103, 111, 112, 113, 123, 133, 143, 149, 150, 158, 158, 168, 173, 174, 177, 177, 196, 212, 216]}, "dispersion_cm-1": {"(ζ, 0, 0)": {"ζ = 0": [0, 0, 0, 73, 73, 77, 80, 98, 107, 107, 117, 117, 128, 137, 137, 144, 144, 149, 163, 163, 173, 173, 183, 209, 209, 214, 224], "ζ = 1/4*": [23, 29, 52, 65, 69, 74, 79, 96, 106, 110, 113, 115, 129, 135, 135, 146, 149, 150, 165, 166, 168, 170, 180, 202, 202, 210, 221], "ζ = 1/2": [44, 47, 53, 62, 66, 78, 86, 90, 103, 111, 112, 113, 123, 133, 143, 149, 150, 158, 158, 168, 173, 174, 177, 177, 196, 212, 216]}, "(ζ, ζ, 0)": {"ζ = 0": [0, 0, 0, 73, 73, 77, 80, 98, 107, 107, 117, 117, 128, 137, 137, 144, 144, 149, 163, 163, 173, 173, 183, 209, 209, 214, 224], "ζ = 1/3*": [50, 50, 58, 61, 66, 66, 93, 93, 100, 111, 111, 116, 122, 122, 151, 151, 152, 152, 169, 169, 170, 171, 171, 173, 194, 213, 213], "ζ = 1/2": [44, 47, 53, 62, 66, 78, 86, 90, 103, 111, 112, 113, 123, 133, 143, 149, 150, 158, 158, 168, 173, 174, 177, 177, 196, 212, 216]}, "(0, 0, ζ)": {"ζ = 0": [0, 0, 0, 73, 73, 77, 80, 98, 107, 107, 117, 117, 128, 137, 137, 144, 144, 149, 163, 163, 173, 173, 183, 209, 209, 214, 224], "ζ = 1/4": [52, 52, 59, 60, 68, 68, 75, 95, 95, 107, 122, 122, 128, 137, 137, 150, 150, 161, 161, 165, 191, 192, 202, 202, 207, 207, 217], "ζ = 1/2": [39, 40, 53, 53, 72, 72, 73, 93, 93, 134, 134, 134, 141, 141, 141, 146, 150, 150, 157, 157, 181, 185, 209, 209, 219, 219, 222]}}, "density_of_states": {"bin_width_cm-1": 20, "percent_of_modes": [0, 3, 7, 13, 6, 10, 12, 15, 10, 8, 12, 1]}, "mean_frequency_cm-1": 131, "mean_frequency_by_element_cm-1": {"Sc": 169, "Pt": 91, "In": 133}, "debye_temperature_of_the_mean_frequency_K": 252, "widest_gap_cm-1": 0, "zero_point_energy_meV_per_atom": 24.4, "vibrational_free_energy_meV_per_atom": {"50 K": 23, "100 K": 18, "200 K": -7, "298 K": -42, "600 K": -196, "1000 K": -459}, "vibrational_entropy_J_per_K_mol_atoms": {"50 K": 5.7, "100 K": 15.7, "200 K": 30.2, "298 K": 39.6, "600 K": 56.7, "1000 K": 69.4}, "isochoric_heat_capacity_J_per_K_mol_atoms": {"50 K": 9.9, "100 K": 18.4, "200 K": 22.9, "298 K": 24.0, "600 K": 24.7, "1000 K": 24.9}, "isochoric_specific_heat_at_298_K_J_per_g_K": 0.203, "mean_on_site_force_constant_N_per_m": {"Sc": 80, "Pt": 116, "In": 136}, "rms_displacement_along_one_axis_at_298_K_Å": null, "rms_displacement_along_one_axis_at_0_K_Å": null, "rms_displacement_by_axis_at_298_K_Å": null}, "structure": {"cell": {"a": 7.562, "c": 3.527}, "sites": [["Sc", "3f", 0.3994, 0, 0], ["Pt", "1a", 0, 0, 0], ["Pt", "2d", "1/3", "2/3", 0.5], ["In", "3g", 0.7274, 0, 0.5]], "relaxed_in": "r²SCAN", "starting_structure": "a calculated one from the Materials Project"}, "ground_state": {"method": "r²SCAN", "program": "dft", "energy_above_hull_meV_per_atom": 0, "magnetic_order": "none"}, "notes_on_the_results": {"notes": ["No mode is imaginary at the wavevectors that were calculated. Between them the interpolation dips to 7i cm⁻¹ in a few modes, which is probably its own error. Calculated directly at H, where it gave 7i, the lowest mode is 20 cm⁻¹.", "The mode of 9 cm⁻¹ at L is within the calculation's noise of zero, and so might be imaginary.", "The zone's boundary is listed only where a wave doubles the cell. The softest mode there has 66% of its kinetic energy on Pt and 32% on In. Pt moves furthest.", "The spectrum has no gap wider than 6 cm⁻¹.", "The displacements are unsettled and may be far off, and the sums at 50 to 200 K are less sure than the rest, since they rest on the longest waves, which the interpolation makes too soft.", "The dispersion's lines are in the reciprocal axes of the conventional cell, and run from Γ up to the wave that doubles the primitive cell. A point with * is interpolated, which is least sure for the lowest branches, and can make a real mode imaginary. Here the interpolation may well make the lowest modes too soft.", "The remaining notes are on the crystal's structure and ground state.", "Learned potentials relaxed some other structures of this formula and put them higher, and DFT didn't calculate them, so one may still be lower."]}, "run_times": {"this_property": ["r²SCAN single point, 2 runs (9 atoms): 35 s (672 k-points) and 36 s (768 k-points) on 4 vCPUs (AMD EPYC).", "r²SCAN single point, 52 runs: from 20 s (9 atoms, 2,000 k-points) to 5.7 min (54 atoms, 112 k-points) on 16 vCPUs (AMD EPYC), summing to 2.0 h.", "phonopy, phonon spectrum and thermal properties from given force constants (9 atoms): 2 s on 4 vCPUs (AMD EPYC).", "phonopy, phonon density of states from given force constants (9 atoms): 2 s on 4 vCPUs (AMD EPYC).", "phonopy, phonon dispersion from given force constants (9 atoms): 2 s on 4 vCPUs (AMD EPYC).", "Together these used 32 vCPU-hours."]}}